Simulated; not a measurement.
{"formula": "BiScS3", "space_group": "P2_1/m", "property": "surface energy and band edges", "of": {"face": "(1 0 -2)", "termination": "S, with ScS at 0.39 Å beneath it as cut"}, "method": {"name": "r²SCAN+rVV10 on a slab, with HSE06 for the band edges that are marked so", "program": "dft", "known_error": "In our tests on ten faces, ionisation energies were on average 0.4 eV off in HSE06 and 0.8 in r²SCAN, and up to 1.1 and 1.7 too low (MgO), and seven faces' affinities 0.3 and 0.4 eV off on average, and up to 0.9 and 1.2; the surface energy is untested."}, "notes": ["The cut breaks 3.6 Sc–S (2.63 Å) bonds per nm², besides 7.2 Bi–S (3.08 Å) contacts, for the two new faces together.", "The slab is bare and stoichiometric. A learned potential (PET-OMat) chose its cut and starting positions, from which r²SCAN+rVV10 relaxed it, with its middle held. A reconstruction may have been missed.", "The remaining notes are on the crystal's structure and ground state.", "Without spin–orbit coupling, the gap in r²SCAN+rVV10 of a compound of Pb, Bi or Po can be far wider than the real one, as it is in PbTe and Bi₂Te₃.", "With spin–orbit coupling a gap in r²SCAN+rVV10 is usually too narrow, so it needn't be nearer the real one than the gap without."], "values": {"surface_energy_J_per_m2": 0.45, "ionisation_energy_eV": 5.56, "electron_affinity_eV": 4.22, "ionisation_energy_hse06_eV": 5.77, "electron_affinity_hse06_eV": 3.96, "gap_at_face_eV": 1.34, "tensile_surface_stress_averaged_over_directions_N_per_m": 0.7, "outer_atoms_move_out_from_slab_middle_A": {"S": 0.02}}, "structure": {"cell": {"a": 6.365, "b": 3.831, "c": 10.6, "beta": 103.85}, "sites": [["Bi", "2e", 0.1316, 0.25, 0.1599], ["Sc", "2e", 0.2622, 0.25, 0.5174], ["S", "2e", 0.5184, 0.25, 0.3557], ["S", "2e", 0.7262, 0.25, 0.9698], ["S", "2e", 0.9536, 0.25, 0.6301]], "relaxed_in": "r²SCAN+rVV10", "starting_structure": "a calculated one from the Alexandria database", "slab": {"atoms": 50, "thickness_A": 22.6, "surface_cell": {"a": 3.83, "b": 14.48, "gamma": 90.0}}}, "ground_state": {"method": "r²SCAN+rVV10", "program": "dft", "energy_above_hull_meV_per_atom": 50, "magnetic_order": "none"}, "notes_on_the_results": {"notes": ["The values leave out spin–orbit coupling, which takes the crystal's gap from 1.34 to 1.05 eV, and can move both band edges.", "Another cut of this face gives 0.49 J/m²."]}, "run_times": {"this_property": ["The learned potential PET-OMat, first guess at the structure, which DFT may not use (10 atoms): 11 s on 4 vCPUs (AMD EPYC).", "The learned potential PET-OMat, screening and relaxations of candidate slabs, 3 runs (at most 128 atoms): from 37 s (1 face) to 2.8 min (13 faces) on 16 vCPUs (AMD EPYC), summing to 4.3 min.", "r²SCAN+rVV10 relaxation in a fixed cell, 8 runs (cell with vacuum): from 15 s (20 atoms, 15 k-points, 7 steps) to 45 s (50 atoms, 10 k-points, 7 steps) on 16 vCPUs (AMD EPYC), summing to 4.0 min.", "r²SCAN+rVV10 single point, 9 runs (cell with vacuum): from 11 s (30 atoms, 8 k-points) to 37 s (50 atoms, 12 k-points) on 16 vCPUs (AMD EPYC), summing to 3.1 min.", "r²SCAN+rVV10 single point, 6 runs: from 13 s (10 atoms, 60 k-points) to 24 s (20 atoms, 8 k-points, cell with vacuum) on 4 vCPUs (AMD EPYC), summing to 1.7 min.", "r²SCAN+rVV10 single point with band energies, 4 runs (cell with vacuum): from 22 s (30 atoms, 24 k-points, bands at 26 k-points) to 1.8 min (50 atoms, 12 k-points, bands at 21 k-points) on 16 vCPUs (AMD EPYC), summing to 3.9 min.", "r²SCAN+rVV10 single point with band energies, 2 runs (10 atoms, bands at 1 k-point): 13 s (32 k-points) and 16 s (60 k-points) on 4 vCPUs (AMD EPYC).", "HSE06 single point with band energies (10 atoms, 60 k-points, bands at 1 k-point): 20 s on 16 vCPUs (AMD EPYC).", "HSE06 single point, 4 runs (cell with vacuum): from 2.8 min (20 atoms, 8 k-points) to 18 min (30 atoms, 8 k-points) on 16 vCPUs (AMD EPYC), summing to 37 min.", "Together these used 14 vCPU-hours.", "These runs were for 4 cuts of its faces together."]}}